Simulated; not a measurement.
{"formula": "LaMgNiCd", "space_group": "Cmc2_1", "property": "orbital make-up of the electronic states", "method": {"name": "r²SCAN, with Löwdin's projections of the states", "program": "our DFT code", "known_error": "In our tests on 61 crystals, our DFT code and VASP agreed within 0.05 eV on a centre and 1 point on a share nine times in ten, but another choice of orbitals often changes a share by 10 to 60% of itself, and typically moves a centre by 0.1 eV, or by 0.3 for an early metal's d and 0.7 for a metal's p."}, "notes": ["Our DFT code projects the states on free atoms' orbitals, made orthogonal by Löwdin's method, and our own script averages over energy, so counts and shares are approximate.", "A shell's centre is the mean energy of the middle 80% of its filled states, over all its element's atoms, and its marks are the means around their 10% and 90% points. Its count includes its share of the bonds, so a formally empty shell has one too.", "In our tests against measurement (in arXiv:1505.05245 and arXiv:2007.11150), r²SCAN put the d states of Zn and Cd 1.6 to 3.2 eV too high.", "Energies are from the Fermi level, and states are counted down to −12 eV, or −17 for La 5d and Cd 4d. A shell may have gaps between its marks, so its centre is a mean and needn't be a level. Weight in a distant band can pull a mark far out, and the centre too.", "Densities of states are of both spins, and are converged to about 5%, except beside narrow peaks and in dips. Those at the Fermi level are averaged over about 0.1 eV, so beside a steep edge they take in its tail.", "The rest of the states lies in shells that aren't named, such as most elements' outer s, or in no orbital, as between the atoms. Most metals' empty p shells aren't projected on, so their neighbours' counts and shares take in part of that weight.", "The d shell of La is wide enough to take in part of the neighbours' states, so its weight in the filled states and at the Fermi level can be too high.", "The f shell of La is empty in the free atom, so its count is mixed in from other states, and its weight in the filled states and at the Fermi level depends much on the projection."], "values": {"filled_shells": {"La 5d": {"electrons_per_atom": 2.8, "centre_eV": -1.88, "lower_mark_eV": -4.3, "upper_mark_eV": -0.3}, "La 4f": {"electrons_per_atom": 0.2, "centre_eV": -1.24, "lower_mark_eV": -2.7, "upper_mark_eV": -0.2}, "Ni 3d": {"electrons_per_atom": 9.0, "centre_eV": -1.64, "lower_mark_eV": -2.2, "upper_mark_eV": -1.0}, "Cd 4d": {"electrons_per_atom": 9.9, "centre_eV": -8.82, "lower_mark_eV": -8.9, "upper_mark_eV": -8.8}}, "states_at_the_fermi_level_per_eV_per_atom": 0.53, "mean_states_per_eV_per_atom_in_ranges_from_the_fermi_level": {"−1.5 to 0 eV": 0.98, "−0.3 to 0 eV": 0.68, "0 to 0.3 eV": 0.41, "0 to 1.5 eV": 0.5}, "shares_at_the_fermi_level_percent": {"La 5d": 41, "Ni 3d": 17, "La 4f": 4, "the rest": 37}, "states_at_the_fermi_level_per_eV_per_atom_of_its_element": {"La 5d": 0.88, "La 4f": 0.093, "Ni 3d": 0.36, "Cd 4d": 0.01}}, "structure": {"cell": {"a": 4.363, "b": 9.851, "c": 8.114}, "sites": [["La", "4a", 0, 0.0523, 0], ["Mg", "4a", 0, 0.3391, 0.1997], ["Ni", "4a", 0, 0.2134, 0.5053], ["Cd", "4a", 0, 0.3487, 0.8022]], "relaxed_in": "r²SCAN", "starting_structure": "a calculated one from the Open Quantum Materials Database"}, "ground_state": {"method": "r²SCAN", "program": "our DFT code", "energy_above_hull_meV_per_atom": 4, "magnetic_order": "none"}, "notes_on_the_results": {"notes": ["Within 1.5 eV of the Fermi level the density of states, per eV and atom and averaged over about 0.1 eV, is highest (2.20) at −1.35 eV. It stays above half of that from −2.18 to −1.12 eV, which reaches beyond those 1.5 eV. Within 1.5 eV of the Fermi level it is lowest (0.29) at +1.45 eV."]}, "run_times": {"this_property": ["Our DFT code, r²SCAN single point with density of states (8 atoms, 405 k-points, 2,312-point k-mesh for the density of states): 97 s on 16 vCPUs (Intel Xeon)."]}}